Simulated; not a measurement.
{"formula": "Ba2SnSb2", "space_group": "Cmc2_1", "property": "dielectric response", "method": {"name": "r²SCAN perturbation theory for the field, and r²SCAN+rVV10 finite displacements for the vibrations, at 0 K", "program": "dft", "known_error": "In our tests against measurements, in r²SCAN, electronic permittivities of main-group and closed-shell compounds were typically 4% too high (65 crystals), and static ones from 20 to 40 were 16% off (20, mostly measured at room temperature)."}, "notes": ["The indices and the reflectance, at normal incidence, hold well below the gap and above the vibrations, and the polarisability is by Clausius and Mossotti's relation. A single permittivity is a mean over directions, and the single index and the reflectance follow from the mean electronic permittivity. The principal indices are listed lowest first, and the birefringence is their spread.", "Tensors have x along a and y in the plane of a and b, and a Born tensor is that of the atom at its site's listed position, with a row for each direction of the field. An element's sites are numbered in the structure's order.", "The listed frequencies are harmonic, at Γ and transverse, with each degenerate set given once. Stability away from Γ wasn't calculated.", "The static permittivity is for a cell that keeps its shape, so it leaves out any part from a piezoelectric strain.", "The values leave out spin–orbit coupling."], "caution": "Some of these results are doubtful; see the notes after them.", "structure": {"cell": {"a": 4.597, "b": 22.332, "c": 7.39}, "sites": [["Ba", "4a", 0, 0.033, 0], ["Ba", "4a", 0, 0.1961, 0.3163], ["Sn", "4a", 0, 0.3924, 0.2031], ["Sb", "4a", 0, 0.1843, 0.7979], ["Sb", "4a", 0, 0.4197, 0.8265]], "relaxed_in": "r²SCAN+rVV10", "starting_structure": "a calculated one from the Alexandria database"}, "values": {"static_permittivity": 20.0, "electronic_permittivity": 13.0, "ionic_permittivity": 7.02, "refractive_index": 3.61, "principal_refractive_indices": [3.385, 3.535, 3.879], "birefringence": 0.493, "reflectance_below_the_gap": 0.32, "electronic_polarisability_Å3_per_formula_unit": 36.2, "static_permittivity_tensor": [[23.0, 0, 0], [0, 19.4, 0], [0, 0, 17.7]], "electronic_permittivity_tensor": [[15.0, 0, 0], [0, 12.5, 0], [0, 0, 11.5]], "born_charges_e": [{"site": "Ba1", "mean": 2.86, "tensor": [[3.38, 0, 0], [0, 2.57, 0.18], [0, -0.16, 2.63]]}, {"site": "Ba2", "mean": 2.45, "tensor": [[2.16, 0, 0], [0, 3.22, -0.34], [0, -0.69, 1.96]]}, {"site": "Sn", "mean": 0.68, "tensor": [[0.96, 0, 0], [0, -0.2, -0.76], [0, -0.69, 1.27]]}, {"site": "Sb1", "mean": -2.73, "tensor": [[-3.24, 0, 0], [0, -2.74, 0.24], [0, 0.08, -2.21]]}, {"site": "Sb2", "mean": -3.25, "tensor": [[-3.26, 0, 0], [0, -2.85, 0.99], [0, 0.07, -3.64]]}], "infrared_active_frequencies_cm-1": [36, 38, 52, 58, 61, 71, 73, 75, 77, 88, 91, 93, 98, 105, 107, 113, 121, 141, 141, 143, 160, 161], "permittivity_that_each_adds": [0.14, 0.21, 0.02, 0.8, 0.31, 0.02, 0.03, 0.03, 0.1, 1.14, 0.01, 0.55, 0.28, 1.5, 0.92, 0.02, 0.07, 0.02, 0.33, 0.05, 0.15, 0.33], "other_optical_frequencies_cm-1": [37, 58, 68, 101, 141], "highest_polar_longitudinal_frequency_cm-1": 169}, "ground_state": {"method": "r²SCAN+rVV10", "program": "dft", "energy_above_hull_meV_per_atom": 3, "magnetic_order": "none"}, "notes_on_the_results": {"notes": ["The least direct gap is only 0.70 eV in r²SCAN+rVV10, whose gaps are usually too narrow, so the electronic permittivity and the figures that grow with it may be too large. In our tests r²SCAN's ε∞ was 7% above measurement in GaAs, but 29% in Cu₂O, whose band edge has d states.", "Of the 7.02 that the ions add to the mean permittivity, 1.50 comes from the vibration at 105 cm⁻¹ (kinetic energy 62% Sb and 37% Ba), 1.14 from that at 88 cm⁻¹ (57% Sb and 42% Ba) and 0.92 from that at 107 cm⁻¹ (66% Ba and 30% Sb). The lowest vibration that adds 0.1 or more is at 36 cm⁻¹ (49% Sb, 27% Sn and 24% Ba), and adds 0.14. The polar vibrations' mean frequency, weighted by what each adds and taken over inverse squares, is 79 cm⁻¹.", "The lowest optical vibration's kinetic energy is 49% Sb, 27% Sn and 24% Ba, and the highest one's 50% Sb and 48% Sn.", "With so narrow a gap the electronic permittivity can be far off.", "The remaining notes are on the crystal's structure and ground state.", "In r²SCAN+rVV10, a gap as narrow as this crystal's is often half the real one, or less."]}, "run_times": {"this_property": ["r²SCAN+rVV10 finite-difference Γ-point phonons with their ground state (10 atoms, 135 k-points): 3.1 min on 16 vCPUs (AMD EPYC).", "r²SCAN DFPT permittivity and Born charges with their ground state (10 atoms, 135 k-points, 600-point k-mesh for the density and further k-points of its own for the field's response): 6.0 min on 16 vCPUs (Intel Xeon).", "Together these used 2.4 vCPU-hours."]}}